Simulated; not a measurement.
{"series": "The resistance that Co adds to conductors' grain boundaries", "what_changes": "the conductor and its boundary, and with them the coverage, which is the calculated one nearest 3 guests per nm²", "about": "These values are gathered from the members' own records, and the series may have further members that aren't given here. A pair of members is compared in the methods that have both. The methods disagree on it if two put it in opposite orders, each by more than any stated margin, and it's otherwise too close to tell if one is within that margin. Signs are counted likewise. A percentage is null where the mean size is within the margin. Agreement between methods doesn't show that they're right.", "quantities": [{"quantity": "the added specific resistance, in fΩ m²", "methods_and_checks": [{"for": ["Co at the Σ11 (113)[1-10] symmetric tilt boundary of Cu (fcc), 3.14 per nm²", "Co at the Σ11 (332)[1-10] symmetric tilt boundary of Cu (fcc), 3.34 per nm²", "Co at the Σ13 (320)[001] symmetric tilt boundary of Cu (fcc), 4.34 per nm²", "Co at the Σ13 (431)[-111] symmetric tilt boundary of Cu (fcc), 3.07 per nm²", "Co at the Σ13 (510)[001] symmetric tilt boundary of Cu (fcc), 3.07 per nm²", "Co at the Σ17 (410)[001] symmetric tilt boundary of Cu (fcc), 3.79 per nm²", "Co at the Σ19 (331)[1-10] symmetric tilt boundary of Cu (fcc), 3.59 per nm²", "Co at the Σ27 (115)[1-10] symmetric tilt boundary of Cu (fcc), 3.01 per nm²", "Co at the Σ3 (111)[1-10] symmetric tilt boundary of Cu (fcc), 3.01 per nm²", "Co at the Σ3 (112)[1-10] symmetric tilt boundary of Cu (fcc), 3.19 per nm²", "Co at the Σ5 (001) twist boundary of Cu (fcc), 3.13 per nm²", "Co at the Σ5 (210)[001] symmetric tilt boundary of Cu (fcc), 3.5 per nm²", "Co at the Σ5 (310)[001] symmetric tilt boundary of Cu (fcc), 2.47 per nm²", "Co at the Σ7 (111) twist boundary of Cu (fcc), 2.58 per nm²", "Co at the Σ7 (321)[-111] symmetric tilt boundary of Cu (fcc), 4.18 per nm²", "Co at the Σ9 (114)[1-10] symmetric tilt boundary of Cu (fcc), 3.69 per nm²", "Co at the Σ9 (221)[1-10] symmetric tilt boundary of Cu (fcc), 2.61 per nm²", "Co at the (10-11)[1-210] symmetric tilt boundary of Ru (hcp), 2.53 per nm²", "Co at the (10-12)[1-210] symmetric tilt boundary of Ru (hcp), 2.92 per nm²", "Co at the (10-13)[1-210] symmetric tilt boundary of Ru (hcp), 2.25 per nm²", "Co at the (11-21)[1-100] symmetric tilt boundary of Ru (hcp), 2.39 per nm²", "Co at the (11-22)[1-100] symmetric tilt boundary of Ru (hcp), 4.23 per nm²", "Co at the (11-23)[1-100] symmetric tilt boundary of Ru (hcp), 3.63 per nm²", "Co at the (11-24)[1-100] symmetric tilt boundary of Ru (hcp), 3.1 per nm²", "Co at the (20-21)[1-210] symmetric tilt boundary of Ru (hcp), 4.18 per nm²", "Co at the (21-31) twin boundary of Ru (hcp), 3.21 per nm²", "Co at the Σ11 (113)[1-10] symmetric tilt boundary of Ir (fcc), 2.72 per nm²", "Co at the Σ11 (113)[1-10] symmetric tilt boundary of Rh (fcc), 2.78 per nm²", "Co at the Σ3 (111)[1-10] symmetric tilt boundary of Ir (fcc), 3.12 per nm²", "Co at the Σ3 (111)[1-10] symmetric tilt boundary of Rh (fcc), 3.2 per nm²", "Co at the Σ3 (112)[1-10] symmetric tilt boundary of Ir (fcc), 2.76 per nm²", "Co at the Σ3 (112)[1-10] symmetric tilt boundary of Rh (fcc), 2.83 per nm²", "Co at the Σ5 (001) twist boundary of Ir (fcc), 2.71 per nm²", "Co at the Σ5 (001) twist boundary of Rh (fcc), 2.77 per nm²", "Co at the Σ5 (210)[001] symmetric tilt boundary of Ir (fcc), 3.03 per nm²", "Co at the Σ5 (210)[001] symmetric tilt boundary of Rh (fcc), 3.1 per nm²", "Co at the Σ5 (310)[001] symmetric tilt boundary of Ir (fcc), 4.28 per nm²", "Co at the Σ5 (310)[001] symmetric tilt boundary of Rh (fcc), 4.38 per nm²", "Co at the Σ7 (0001) twist boundary of Ru (hcp), 2.26 per nm²", "Co at the Σ7 (21-30)[0001] symmetric tilt boundary of Ru (hcp), 3.28 per nm²", "Co at the Σ7 (321)[-111] symmetric tilt boundary of Ir (fcc), 3.62 per nm²", "Co at the Σ7 (321)[-111] symmetric tilt boundary of Rh (fcc), 3.7 per nm²", "Co at the Σ7 (321)[-111] symmetric tilt boundary of W (bcc), 2.66 per nm²", "Co at the Σ9 (114)[1-10] symmetric tilt boundary of Ir (fcc), 3.19 per nm²", "Co at the Σ9 (114)[1-10] symmetric tilt boundary of Rh (fcc), 3.26 per nm²", "Co at the Σ9 (114)[1-10] symmetric tilt boundary of W (bcc), 2.35 per nm²", "Co at the Σ9 (221)[1-10] symmetric tilt boundary of Ir (fcc), 2.25 per nm²", "Co at the Σ9 (221)[1-10] symmetric tilt boundary of Rh (fcc), 2.31 per nm²", "Co in place of Al at the (101)[010] symmetric tilt boundary of CuAl2 (θ phase), 4.34 per nm²", "Co in place of Al at the (211) twin boundary of CuAl2 (θ phase), 2.71 per nm²", "Co in place of Al at the Σ11 (113)[1-10] symmetric tilt boundary of Al3Sc (L12), 1.81 per nm²", "Co in place of Al at the Σ3 (111)[1-10] symmetric tilt boundary of NiAl (CsCl type), 3.52 per nm²", "Co in place of Al at the Σ3 (111)[1-10] symmetric tilt boundary of RuAl (CsCl type), 3.24 per nm²", "Co in place of Al at the Σ3 (112)[1-10] symmetric tilt boundary of Al3Sc (L12), 1.22 per nm²", "Co in place of Al at the Σ3 (112)[1-10] symmetric tilt boundary of NiAl (CsCl type), 2.49 per nm²", "Co in place of Al at the Σ3 (112)[1-10] symmetric tilt boundary of RuAl (CsCl type), 2.29 per nm²", "Co in place of Al at the Σ5 (210)[001] symmetric tilt boundary of NiAl (CsCl type), 2.73 per nm²", "Co in place of Al at the Σ5 (210)[001] symmetric tilt boundary of RuAl (CsCl type), 2.51 per nm²", "Co in place of Al at the Σ5 (310)[001] symmetric tilt boundary of NiAl (CsCl type), 3.86 per nm²", "Co in place of Al at the Σ5 (310)[001] symmetric tilt boundary of RuAl (CsCl type), 3.55 per nm²", "Co in place of Al at the Σ7 (321)[-111] symmetric tilt boundary of NiAl (CsCl type), 3.26 per nm²", "Co in place of Al at the Σ7 (321)[-111] symmetric tilt boundary of RuAl (CsCl type), 3.0 per nm²", "Co in place of Al at the Σ9 (221)[1-10] symmetric tilt boundary of NiAl (CsCl type), 4.06 per nm²", "Co in place of Al at the Σ9 (221)[1-10] symmetric tilt boundary of RuAl (CsCl type), 3.75 per nm²", "Co in place of Ni at the Σ3 (111)[1-10] symmetric tilt boundary of NiAl (CsCl type), 3.52 per nm²", "Co in place of Ni at the Σ3 (112)[1-10] symmetric tilt boundary of NiAl (CsCl type), 2.49 per nm²", "Co in place of Ni at the Σ5 (210)[001] symmetric tilt boundary of NiAl (CsCl type), 2.73 per nm²", "Co in place of Ni at the Σ5 (310)[001] symmetric tilt boundary of NiAl (CsCl type), 3.86 per nm²", "Co in place of Ni at the Σ7 (321)[-111] symmetric tilt boundary of NiAl (CsCl type), 3.26 per nm²", "Co in place of Ni at the Σ9 (221)[1-10] symmetric tilt boundary of NiAl (CsCl type), 4.06 per nm²", "Co in place of Ru at the Σ3 (111)[1-10] symmetric tilt boundary of RuAl (CsCl type), 3.24 per nm²", "Co in place of Ru at the Σ3 (112)[1-10] symmetric tilt boundary of RuAl (CsCl type), 2.29 per nm²", "Co in place of Ru at the Σ5 (210)[001] symmetric tilt boundary of RuAl (CsCl type), 2.51 per nm²", "Co in place of Ru at the Σ5 (310)[001] symmetric tilt boundary of RuAl (CsCl type), 3.55 per nm²", "Co in place of Ru at the Σ7 (321)[-111] symmetric tilt boundary of RuAl (CsCl type), 3.0 per nm²", "Co in place of Ru at the Σ9 (221)[1-10] symmetric tilt boundary of RuAl (CsCl type), 3.75 per nm²", "Co in place of Sc at the Σ11 (113)[1-10] symmetric tilt boundary of Al3Sc (L12), 1.81 per nm²", "Co in place of Sc at the Σ3 (112)[1-10] symmetric tilt boundary of Al3Sc (L12), 1.22 per nm²", "Co in place of Si at the (011) twin boundary of NiSi (MnP type), 3.01 per nm²", "Co in place of Si at the (011) twin boundary of TiSi2 (C54), 3.53 per nm²", "Co in place of Si at the (101) twin boundary of NiSi (MnP type), 1.98 per nm²", "Co in place of Si at the (101) twin boundary of TiSi2 (C54), 2.49 per nm²", "Co in place of Si at the (110) twin boundary of NiSi (MnP type), 2.94 per nm²", "Co in place of Si at the (112)[1-10] symmetric tilt boundary of MoSi2 (C11b), 1.22 per nm²", "Co in place of Si at the Σ11 (113)[1-10] symmetric tilt boundary of CoSi2 (fluorite), 2.13 per nm²", "Co in place of Si at the Σ3 (112)[1-10] symmetric tilt boundary of CoSi2 (fluorite), 2.89 per nm²", "Co in place of Si at the Σ9 (221)[1-10] symmetric tilt boundary of CoSi2 (fluorite), 2.36 per nm²"], "about": "The resistance leaves out the perfect crystals' ballistic one. We found no usable measurement of what a known amount of an impurity adds to a boundary's resistance. On elemental metals' clean boundaries this method missed its lab check, as in earlier studies, since real polycrystals resisted up to several times as much. The guests are an ordered array, relaxed from the lowest site that a dilute search found."}, {"for": ["Co at the Σ9 (111)/(-1-15)[1-10] asymmetric tilt boundary of Cu (fcc), 1.0 per nm²"], "about": "The resistance leaves out the perfect crystals' ballistic one. We found no usable measurement of what a known amount of an impurity adds to a boundary's resistance. On elemental metals' clean boundaries this method missed its lab check, as in earlier studies, since real polycrystals resisted up to several times as much. The guests are an ordered array, relaxed from the lowest site that a dilute search found."}, {"for": ["Co at the Σ3 (111)[1-10] symmetric tilt boundary of W (bcc), 2.87 per nm²"], "about": "Landauer transmission from plane-wave DFT, in r²SCAN, PBEsol, LAK (the meta-GGA of Lebeda, Aschebrock and Kümmel) and PBEsol+SOC (with spin–orbit coupling), across one flat, ordered boundary that r²SCAN relaxed from potentials' proposals. The resistance leaves out the perfect crystals' ballistic one. We found no usable measurement of what a known amount of an impurity adds to a boundary's resistance. On elemental metals' clean boundaries this method missed its lab check, as in earlier studies, since real polycrystals resisted up to several times as much. The guests are an ordered array, relaxed from the lowest site that a dilute search found."}, {"for": ["Co in place of Al at the (112)[1-10] symmetric tilt boundary of CuAl2 (θ phase), 1.21 per nm²", "Co in place of Al at the Σ5 (210)[001] symmetric tilt boundary of Al3Sc (L12), 2.68 per nm²", "Co in place of Al at the Σ5 (310)[001] symmetric tilt boundary of Al3Sc (L12), 1.89 per nm²", "Co in place of Al at the Σ5 (310)[001] symmetric tilt boundary of CuAl2 (θ phase), 2.2 per nm²", "Co in place of Cu at the (101)[010] symmetric tilt boundary of CuAl2 (θ phase), 4.34 per nm²", "Co in place of Cu at the (112)[1-10] symmetric tilt boundary of CuAl2 (θ phase), 1.21 per nm²", "Co in place of Cu at the (211) twin boundary of CuAl2 (θ phase), 2.71 per nm²", "Co in place of Cu at the Σ5 (310)[001] symmetric tilt boundary of CuAl2 (θ phase), 2.2 per nm²", "Co in place of Mo at the (112)[1-10] symmetric tilt boundary of MoSi2 (C11b), 2.44 per nm²", "Co in place of Ni at the (011) twin boundary of NiSi (MnP type), 3.01 per nm²", "Co in place of Ni at the (101) twin boundary of NiSi (MnP type), 1.98 per nm²", "Co in place of Ni at the (110) twin boundary of NiSi (MnP type), 2.94 per nm²", "Co in place of Ni at the (111) twin boundary of NiSi (MnP type), 2.63 per nm²", "Co in place of Sc at the Σ5 (210)[001] symmetric tilt boundary of Al3Sc (L12), 2.68 per nm²", "Co in place of Sc at the Σ5 (310)[001] symmetric tilt boundary of Al3Sc (L12), 1.89 per nm²", "Co in place of Si at the (113) twin boundary of TiSi2 (C54), 2.79 per nm²", "Co in place of Si at the (131) twin boundary of TiSi2 (C54), 2.74 per nm²", "Co in place of Si at the Σ5 (310)[001] symmetric tilt boundary of CoSi2 (fluorite), 1.12 per nm²", "Co in place of Ti at the (011) twin boundary of TiSi2 (C54), 3.53 per nm²", "Co in place of Ti at the (101) twin boundary of TiSi2 (C54), 2.49 per nm²", "Co in place of Ti at the (113) twin boundary of TiSi2 (C54), 2.79 per nm²", "Co in place of Ti at the (131) twin boundary of TiSi2 (C54), 2.74 per nm²"], "about": "Landauer transmission from plane-wave DFT, in r²SCAN, PBEsol and LAK (the meta-GGA of Lebeda, Aschebrock and Kümmel), across one flat, ordered boundary that r²SCAN relaxed from potentials' proposals. The resistance leaves out the perfect crystals' ballistic one. We found no usable measurement of what a known amount of an impurity adds to a boundary's resistance. On elemental metals' clean boundaries this method missed its lab check, as in earlier studies, since real polycrystals resisted up to several times as much. The guests are an ordered array, relaxed from the lowest site that a dilute search found."}], "members": [{"member": "Co at the Σ11 (113)[1-10] symmetric tilt boundary of Cu (fcc), 3.14 per nm²", "r²SCAN": 0.061, "PBEsol": 0.264, "LDA": 0.257}, {"member": "Co at the Σ11 (332)[1-10] symmetric tilt boundary of Cu (fcc), 3.34 per nm²", "r²SCAN": 0.098, "PBEsol": 0.148, "LDA": 0.14}, {"member": "Co at the Σ13 (320)[001] symmetric tilt boundary of Cu (fcc), 4.34 per nm²", "r²SCAN": 0.04, "PBEsol": 0.354, "LDA": 0.29}, {"member": "Co at the Σ13 (431)[-111] symmetric tilt boundary of Cu (fcc), 3.07 per nm²", "r²SCAN": 0.062, "PBEsol": 0.303, "LDA": 0.305}, {"member": "Co at the Σ13 (510)[001] symmetric tilt boundary of Cu (fcc), 3.07 per nm²", "r²SCAN": 0.022, "PBEsol": 0.193, "LDA": 0.191}, {"member": "Co at the Σ17 (410)[001] symmetric tilt boundary of Cu (fcc), 3.79 per nm²", "r²SCAN": 0.031, "PBEsol": 0.265, "LDA": 0.257}, {"member": "Co at the Σ19 (331)[1-10] symmetric tilt boundary of Cu (fcc), 3.59 per nm²", "r²SCAN": 0.107, "PBEsol": 0.161, "LDA": 0.154}, {"member": "Co at the Σ27 (115)[1-10] symmetric tilt boundary of Cu (fcc), 3.01 per nm²", "r²SCAN": 0.066, "PBEsol": 0.129, "LDA": 0.123}, {"member": "Co at the Σ3 (111)[1-10] symmetric tilt boundary of Cu (fcc), 3.01 per nm²", "r²SCAN": 0.0614, "PBEsol": 0.247, "LDA": 0.236}, {"member": "Co at the Σ3 (112)[1-10] symmetric tilt boundary of Cu (fcc), 3.19 per nm²", "r²SCAN": 0.061, "PBEsol": 0.262, "LDA": 0.252}, {"member": "Co at the Σ5 (001) twist boundary of Cu (fcc), 3.13 per nm²", "r²SCAN": 0.022, "PBEsol": 0.21, "LDA": 0.235}, {"member": "Co at the Σ5 (210)[001] symmetric tilt boundary of Cu (fcc), 3.5 per nm²", "r²SCAN": 0.067, "PBEsol": 0.238, "LDA": 0.245}, {"member": "Co at the Σ5 (310)[001] symmetric tilt boundary of Cu (fcc), 2.47 per nm²", "r²SCAN": 0.006, "PBEsol": 0.176, "LDA": 0.187}, {"member": "Co at the Σ7 (111) twist boundary of Cu (fcc), 2.58 per nm²", "r²SCAN": 0.052, "PBEsol": 0.221, "LDA": 0.221}, {"member": "Co at the Σ7 (321)[-111] symmetric tilt boundary of Cu (fcc), 4.18 per nm²", "r²SCAN": 0.096, "PBEsol": 0.32, "LDA": 0.332}, {"member": "Co at the Σ9 (111)/(-1-15)[1-10] asymmetric tilt boundary of Cu (fcc), 1.0 per nm²", "PBEsol": 0.097, "LDA": 0.091}, {"member": "Co at the Σ9 (114)[1-10] symmetric tilt boundary of Cu (fcc), 3.69 per nm²", "r²SCAN": 0.07, "PBEsol": 0.187, "LDA": 0.178}, {"member": "Co at the Σ9 (221)[1-10] symmetric tilt boundary of Cu (fcc), 2.61 per nm²", "r²SCAN": 0.056, "PBEsol": 0.243, "LDA": 0.22}, {"member": "Co at the (10-11)[1-210] symmetric tilt boundary of Ru (hcp), 2.53 per nm²", "r²SCAN": 0.058, "PBEsol": 0.035, "LDA": 0.035}, {"member": "Co at the (10-12)[1-210] symmetric tilt boundary of Ru (hcp), 2.92 per nm²", "r²SCAN": -0.035, "PBEsol": -0.045, "LDA": -0.045}, {"member": "Co at the (10-13)[1-210] symmetric tilt boundary of Ru (hcp), 2.25 per nm²", "r²SCAN": 0.039, "PBEsol": 0.012, "LDA": 0.012}, {"member": "Co at the (11-21)[1-100] symmetric tilt boundary of Ru (hcp), 2.39 per nm²", "r²SCAN": 0.049, "PBEsol": 0.032, "LDA": 0.03}, {"member": "Co at the (11-22)[1-100] symmetric tilt boundary of Ru (hcp), 4.23 per nm²", "r²SCAN": 0.1, "PBEsol": 0.049, "LDA": 0.049}, {"member": "Co at the (11-23)[1-100] symmetric tilt boundary of Ru (hcp), 3.63 per nm²", "r²SCAN": -0.015, "PBEsol": -0.018, "LDA": -0.02}, {"member": "Co at the (11-24)[1-100] symmetric tilt boundary of Ru (hcp), 3.1 per nm²", "r²SCAN": 0.054, "PBEsol": -0.015, "LDA": -0.016}, {"member": "Co at the (20-21)[1-210] symmetric tilt boundary of Ru (hcp), 4.18 per nm²", "r²SCAN": 0.147, "PBEsol": 0.093, "LDA": 0.093}, {"member": "Co at the (21-31) twin boundary of Ru (hcp), 3.21 per nm²", "r²SCAN": 0.023, "PBEsol": -0.001, "LDA": -0.001}, {"member": "Co at the Σ11 (113)[1-10] symmetric tilt boundary of Ir (fcc), 2.72 per nm²", "r²SCAN": 0.098, "PBEsol": 0.05, "LDA": 0.039}, {"member": "Co at the Σ11 (113)[1-10] symmetric tilt boundary of Rh (fcc), 2.78 per nm²", "r²SCAN": 0.076, "PBEsol": 0.05, "LDA": 0.043}, {"member": "Co at the Σ3 (111)[1-10] symmetric tilt boundary of Ir (fcc), 3.12 per nm²", "r²SCAN": 0.148, "PBEsol": 0.0987, "LDA": 0.0868}, {"member": "Co at the Σ3 (111)[1-10] symmetric tilt boundary of Rh (fcc), 3.2 per nm²", "r²SCAN": 0.133, "PBEsol": 0.0861, "LDA": 0.0757}, {"member": "Co at the Σ3 (111)[1-10] symmetric tilt boundary of W (bcc), 2.87 per nm²", "note": "The clean boundary has 1.47 fΩ m² in r²SCAN. In r²SCAN and PBEsol and LAK and PBEsol+SOC this cell or the clean one lacks the second, refined self-consistent run, so their difference is less sure.", "r²SCAN": -0.37, "PBEsol": -0.38, "LAK": -0.39, "PBEsol+SOC": -0.27}, {"member": "Co at the Σ3 (112)[1-10] symmetric tilt boundary of Ir (fcc), 2.76 per nm²", "r²SCAN": 0.116, "PBEsol": 0.062, "LDA": 0.042}, {"member": "Co at the Σ3 (112)[1-10] symmetric tilt boundary of Rh (fcc), 2.83 per nm²", "r²SCAN": 0.063, "PBEsol": 0.04, "LDA": 0.032}, {"member": "Co at the Σ5 (001) twist boundary of Ir (fcc), 2.71 per nm²", "r²SCAN": 0.104, "PBEsol": 0.05, "LDA": 0.034}, {"member": "Co at the Σ5 (001) twist boundary of Rh (fcc), 2.77 per nm²", "r²SCAN": 0.081, "PBEsol": 0.051, "LDA": 0.043}, {"member": "Co at the Σ5 (210)[001] symmetric tilt boundary of Ir (fcc), 3.03 per nm²", "r²SCAN": 0.175, "PBEsol": 0.103, "LDA": 0.086}, {"member": "Co at the Σ5 (210)[001] symmetric tilt boundary of Rh (fcc), 3.1 per nm²", "r²SCAN": 0.126, "PBEsol": 0.082, "LDA": 0.07}, {"member": "Co at the Σ5 (310)[001] symmetric tilt boundary of Ir (fcc), 4.28 per nm²", "r²SCAN": 0.184, "PBEsol": 0.113, "LDA": 0.089}, {"member": "Co at the Σ5 (310)[001] symmetric tilt boundary of Rh (fcc), 4.38 per nm²", "r²SCAN": 0.028, "PBEsol": -0.035, "LDA": -0.048}, {"member": "Co at the Σ7 (0001) twist boundary of Ru (hcp), 2.26 per nm²", "r²SCAN": 0.016, "PBEsol": -0.01, "LDA": -0.013}, {"member": "Co at the Σ7 (21-30)[0001] symmetric tilt boundary of Ru (hcp), 3.28 per nm²", "r²SCAN": 0.039, "PBEsol": 0.015, "LDA": 0.016}, {"member": "Co at the Σ7 (321)[-111] symmetric tilt boundary of Ir (fcc), 3.62 per nm²", "r²SCAN": 0.124, "PBEsol": 0.072, "LDA": 0.061}, {"member": "Co at the Σ7 (321)[-111] symmetric tilt boundary of Rh (fcc), 3.7 per nm²", "r²SCAN": -0.022, "PBEsol": -0.029, "LDA": -0.031}, {"member": "Co at the Σ7 (321)[-111] symmetric tilt boundary of W (bcc), 2.66 per nm²", "r²SCAN": 0.06, "PBEsol": 0.24, "LDA": 0.22}, {"member": "Co at the Σ9 (114)[1-10] symmetric tilt boundary of Ir (fcc), 3.19 per nm²", "r²SCAN": 0.052, "PBEsol": 0.019, "LDA": 0.012}, {"member": "Co at the Σ9 (114)[1-10] symmetric tilt boundary of Rh (fcc), 3.26 per nm²", "r²SCAN": 0.064, "PBEsol": 0.037, "LDA": 0.031}, {"member": "Co at the Σ9 (114)[1-10] symmetric tilt boundary of W (bcc), 2.35 per nm²", "r²SCAN": 0.01, "PBEsol": 0.1, "LDA": 0.08}, {"member": "Co at the Σ9 (221)[1-10] symmetric tilt boundary of Ir (fcc), 2.25 per nm²", "r²SCAN": 0.124, "PBEsol": 0.074, "LDA": 0.057}, {"member": "Co at the Σ9 (221)[1-10] symmetric tilt boundary of Rh (fcc), 2.31 per nm²", "r²SCAN": 0.04, "PBEsol": 0.011, "LDA": 0.002}, {"member": "Co in place of Al at the (101)[010] symmetric tilt boundary of CuAl2 (θ phase), 4.34 per nm²", "r²SCAN": 0.284, "PBEsol": 0.269, "LDA": 0.25}, {"member": "Co in place of Al at the (112)[1-10] symmetric tilt boundary of CuAl2 (θ phase), 1.21 per nm²", "note": "The clean boundary has 0.588 fΩ m² in r²SCAN. Its disturbed atoms lie in separate layers, or spread over more than 9 Å, so it may include a fault beside the named boundary, and its values are those of the whole. Few or none of the search's random starts led straight to this form, so a lower one may well exist. The dilute search set a lower form aside, since the host changed in it or the guest left. In r²SCAN and PBEsol and LAK this cell or the clean one lacks the second, refined self-consistent run, so their difference is less sure. In the transmission's longer slab r²SCAN leaves a force of 0.11 eV/Å on a relaxed atom.", "r²SCAN": 0.11, "PBEsol": 0.096, "LAK": 0.121}, {"member": "Co in place of Al at the (211) twin boundary of CuAl2 (θ phase), 2.71 per nm²", "r²SCAN": 0.408, "PBEsol": 0.443, "LDA": 0.438}, {"member": "Co in place of Al at the Σ11 (113)[1-10] symmetric tilt boundary of Al3Sc (L12), 1.81 per nm²", "r²SCAN": 0.11, "PBEsol": 0.15, "LDA": 0.16}, {"member": "Co in place of Al at the Σ3 (111)[1-10] symmetric tilt boundary of NiAl (CsCl type), 3.52 per nm²", "r²SCAN": 0.328, "PBEsol": 0.534, "LDA": 0.509}, {"member": "Co in place of Al at the Σ3 (111)[1-10] symmetric tilt boundary of RuAl (CsCl type), 3.24 per nm²", "r²SCAN": 0.58, "PBEsol": 0.45, "LDA": 0.4}, {"member": "Co in place of Al at the Σ3 (112)[1-10] symmetric tilt boundary of Al3Sc (L12), 1.22 per nm²", "r²SCAN": 0.28, "PBEsol": 0.42, "LDA": 0.42}, {"member": "Co in place of Al at the Σ3 (112)[1-10] symmetric tilt boundary of NiAl (CsCl type), 2.49 per nm²", "r²SCAN": 0.097, "PBEsol": 0.197, "LDA": 0.181}, {"member": "Co in place of Al at the Σ3 (112)[1-10] symmetric tilt boundary of RuAl (CsCl type), 2.29 per nm²", "r²SCAN": 0.275, "PBEsol": 0.433, "LDA": 0.474}, {"member": "Co in place of Al at the Σ5 (210)[001] symmetric tilt boundary of Al3Sc (L12), 2.68 per nm²", "note": "The clean boundary has 1.54 fΩ m² in r²SCAN. In r²SCAN and PBEsol and LAK this cell or the clean one lacks the second, refined self-consistent run, so their difference is less sure.", "r²SCAN": 1.05, "PBEsol": 1.0, "LAK": 1.13}, {"member": "Co in place of Al at the Σ5 (210)[001] symmetric tilt boundary of NiAl (CsCl type), 2.73 per nm²", "r²SCAN": 0.218, "PBEsol": 0.255, "LDA": 0.214}, {"member": "Co in place of Al at the Σ5 (210)[001] symmetric tilt boundary of RuAl (CsCl type), 2.51 per nm²", "r²SCAN": 0.24, "PBEsol": 0.07, "LDA": 0.04}, {"member": "Co in place of Al at the Σ5 (310)[001] symmetric tilt boundary of Al3Sc (L12), 1.89 per nm²", "note": "The clean boundary has 1.79 fΩ m² in r²SCAN. In r²SCAN and PBEsol and LAK this cell or the clean one lacks the second, refined self-consistent run, so their difference is less sure.", "r²SCAN": 0.08, "PBEsol": 0.08, "LAK": 0.09}, {"member": "Co in place of Al at the Σ5 (310)[001] symmetric tilt boundary of CuAl2 (θ phase), 2.2 per nm²", "note": "The clean boundary has 0.502 fΩ m² in r²SCAN. Its disturbed atoms lie in separate layers, or spread over more than 9 Å, so it may include a fault beside the named boundary, and its values are those of the whole. In r²SCAN and PBEsol and LAK this cell or the clean one lacks the second, refined self-consistent run, so their difference is less sure.", "r²SCAN": 0.223, "PBEsol": 0.23, "LAK": 0.232}, {"member": "Co in place of Al at the Σ5 (310)[001] symmetric tilt boundary of NiAl (CsCl type), 3.86 per nm²", "r²SCAN": 0.007, "PBEsol": 0.122, "LDA": 0.128}, {"member": "Co in place of Al at the Σ5 (310)[001] symmetric tilt boundary of RuAl (CsCl type), 3.55 per nm²", "r²SCAN": 0.22, "PBEsol": 0.12, "LDA": 0.07}, {"member": "Co in place of Al at the Σ7 (321)[-111] symmetric tilt boundary of NiAl (CsCl type), 3.26 per nm²", "r²SCAN": 0.059, "PBEsol": 0.107, "LDA": 0.106}, {"member": "Co in place of Al at the Σ7 (321)[-111] symmetric tilt boundary of RuAl (CsCl type), 3.0 per nm²", "r²SCAN": -0.01, "PBEsol": 0.0, "LDA": 0.0}, {"member": "Co in place of Al at the Σ9 (221)[1-10] symmetric tilt boundary of NiAl (CsCl type), 4.06 per nm²", "r²SCAN": 0.18, "PBEsol": 0.07, "LDA": 0.05}, {"member": "Co in place of Al at the Σ9 (221)[1-10] symmetric tilt boundary of RuAl (CsCl type), 3.75 per nm²", "r²SCAN": 0.367, "PBEsol": 0.35, "LDA": 0.358}, {"member": "Co in place of Cu at the (101)[010] symmetric tilt boundary of CuAl2 (θ phase), 4.34 per nm²", "note": "The clean boundary has 0.669 fΩ m² in r²SCAN. In r²SCAN and PBEsol and LAK this cell or the clean one lacks the second, refined self-consistent run, so their difference is less sure.", "r²SCAN": 0.309, "PBEsol": 0.273, "LAK": 0.332}, {"member": "Co in place of Cu at the (112)[1-10] symmetric tilt boundary of CuAl2 (θ phase), 1.21 per nm²", "note": "The clean boundary has 0.588 fΩ m² in r²SCAN. Its disturbed atoms lie in separate layers, or spread over more than 9 Å, so it may include a fault beside the named boundary, and its values are those of the whole. Few or none of the search's random starts led straight to this form, so a lower one may well exist. In r²SCAN and PBEsol and LAK this cell or the clean one lacks the second, refined self-consistent run, so their difference is less sure.", "r²SCAN": 0.067, "PBEsol": 0.061, "LAK": 0.073}, {"member": "Co in place of Cu at the (211) twin boundary of CuAl2 (θ phase), 2.71 per nm²", "note": "The clean boundary has 0.914 fΩ m² in r²SCAN. Its disturbed atoms lie in separate layers, or spread over more than 9 Å, so it may include a fault beside the named boundary, and its values are those of the whole. In r²SCAN and PBEsol and LAK this cell or the clean one lacks the second, refined self-consistent run, so their difference is less sure.", "r²SCAN": 0.113, "PBEsol": 0.107, "LAK": 0.111}, {"member": "Co in place of Cu at the Σ5 (310)[001] symmetric tilt boundary of CuAl2 (θ phase), 2.2 per nm²", "note": "The clean boundary has 0.502 fΩ m² in r²SCAN. Its disturbed atoms lie in separate layers, or spread over more than 9 Å, so it may include a fault beside the named boundary, and its values are those of the whole. In r²SCAN and PBEsol and LAK this cell or the clean one lacks the second, refined self-consistent run, so their difference is less sure.", "r²SCAN": 0.118, "PBEsol": 0.12, "LAK": 0.126}, {"member": "Co in place of Mo at the (112)[1-10] symmetric tilt boundary of MoSi2 (C11b), 2.44 per nm²", "note": "The clean boundary has 14.8 fΩ m² in r²SCAN. The methods differ by more than twofold on what the guest adds, so its size is unsettled. In r²SCAN and PBEsol and LAK this cell or the clean one lacks the second, refined self-consistent run, so their difference is less sure. That matters more in this crystal. In the transmission's longer slab r²SCAN leaves a force of 0.11 eV/Å on a relaxed atom. In r²SCAN, PBEsol and LAK: a crystal has few channels. ", "r²SCAN": 1.2, "PBEsol": 0.4, "LAK": 2.6}, {"member": "Co in place of Ni at the (011) twin boundary of NiSi (MnP type), 3.01 per nm²", "note": "The clean boundary has 1.84 fΩ m² in r²SCAN. In r²SCAN the guest hardly binds to this boundary, if at all, so it wouldn't gather there. Its site lies 0.0 Å from the plane. In r²SCAN and PBEsol and LAK this cell or the clean one lacks the second, refined self-consistent run, so their difference is less sure.", "r²SCAN": 1.15, "PBEsol": 1.01, "LAK": 1.25}, {"member": "Co in place of Ni at the (101) twin boundary of NiSi (MnP type), 1.98 per nm²", "note": "The clean boundary has 1.68 fΩ m² in r²SCAN. Few or none of the search's random starts led straight to this form, so a lower one may well exist. In r²SCAN the guest hardly binds to this boundary, if at all, so it wouldn't gather there. Its site lies 1.7 Å from the plane. In r²SCAN and PBEsol and LAK this cell or the clean one lacks the second, refined self-consistent run, so their difference is less sure.", "r²SCAN": 0.34, "PBEsol": 0.29, "LAK": 0.4}, {"member": "Co in place of Ni at the (110) twin boundary of NiSi (MnP type), 2.94 per nm²", "note": "The clean boundary has 1.17 fΩ m² in r²SCAN. In r²SCAN the guest hardly binds to this boundary, if at all, so it wouldn't gather there. Its site lies 0.0 Å from the plane. In r²SCAN and PBEsol and LAK this cell or the clean one lacks the second, refined self-consistent run, so their difference is less sure.", "r²SCAN": -0.01, "PBEsol": -0.01, "LAK": -0.02}, {"member": "Co in place of Ni at the (111) twin boundary of NiSi (MnP type), 2.63 per nm²", "note": "The clean boundary has 1.55 fΩ m² in r²SCAN. In r²SCAN the guest hardly binds to this boundary, if at all, so it wouldn't gather there. Its site lies 2.8 Å from the plane, inside a grain. In r²SCAN and PBEsol and LAK this cell or the clean one lacks the second, refined self-consistent run, so their difference is less sure.", "r²SCAN": 0.11, "PBEsol": 0.1, "LAK": 0.11}, {"member": "Co in place of Ni at the Σ3 (111)[1-10] symmetric tilt boundary of NiAl (CsCl type), 3.52 per nm²", "r²SCAN": 0.182, "PBEsol": 0.108, "LDA": 0.101}, {"member": "Co in place of Ni at the Σ3 (112)[1-10] symmetric tilt boundary of NiAl (CsCl type), 2.49 per nm²", "r²SCAN": 0.127, "PBEsol": 0.074, "LDA": 0.072}, {"member": "Co in place of Ni at the Σ5 (210)[001] symmetric tilt boundary of NiAl (CsCl type), 2.73 per nm²", "r²SCAN": 0.197, "PBEsol": 0.132, "LDA": 0.125}, {"member": "Co in place of Ni at the Σ5 (310)[001] symmetric tilt boundary of NiAl (CsCl type), 3.86 per nm²", "r²SCAN": 0.23, "PBEsol": 0.126, "LDA": 0.129}, {"member": "Co in place of Ni at the Σ7 (321)[-111] symmetric tilt boundary of NiAl (CsCl type), 3.26 per nm²", "r²SCAN": 0.264, "PBEsol": 0.205, "LDA": 0.196}, {"member": "Co in place of Ni at the Σ9 (221)[1-10] symmetric tilt boundary of NiAl (CsCl type), 4.06 per nm²", "r²SCAN": 0.05, "PBEsol": 0.0, "LDA": 0.01}, {"member": "Co in place of Ru at the Σ3 (111)[1-10] symmetric tilt boundary of RuAl (CsCl type), 3.24 per nm²", "r²SCAN": 0.07, "PBEsol": -0.29, "LDA": -0.3}, {"member": "Co in place of Ru at the Σ3 (112)[1-10] symmetric tilt boundary of RuAl (CsCl type), 2.29 per nm²", "r²SCAN": 0.262, "PBEsol": 0.153, "LDA": 0.14}, {"member": "Co in place of Ru at the Σ5 (210)[001] symmetric tilt boundary of RuAl (CsCl type), 2.51 per nm²", "r²SCAN": 0.35, "PBEsol": 0.2, "LDA": 0.15}, {"member": "Co in place of Ru at the Σ5 (310)[001] symmetric tilt boundary of RuAl (CsCl type), 3.55 per nm²", "r²SCAN": -0.3, "PBEsol": -0.17, "LDA": -0.19}, {"member": "Co in place of Ru at the Σ7 (321)[-111] symmetric tilt boundary of RuAl (CsCl type), 3.0 per nm²", "r²SCAN": -0.09, "PBEsol": -0.21, "LDA": -0.21}, {"member": "Co in place of Ru at the Σ9 (221)[1-10] symmetric tilt boundary of RuAl (CsCl type), 3.75 per nm²", "r²SCAN": 0.443, "PBEsol": 0.147, "LDA": 0.13}, {"member": "Co in place of Sc at the Σ11 (113)[1-10] symmetric tilt boundary of Al3Sc (L12), 1.81 per nm²", "r²SCAN": -0.07, "PBEsol": 0.1, "LDA": 0.11}, {"member": "Co in place of Sc at the Σ3 (112)[1-10] symmetric tilt boundary of Al3Sc (L12), 1.22 per nm²", "r²SCAN": 0.2, "PBEsol": 0.21, "LDA": 0.22}, {"member": "Co in place of Sc at the Σ5 (210)[001] symmetric tilt boundary of Al3Sc (L12), 2.68 per nm²", "note": "The clean boundary has 1.54 fΩ m² in r²SCAN. In r²SCAN and PBEsol and LAK this cell or the clean one lacks the second, refined self-consistent run, so their difference is less sure.", "r²SCAN": 1.01, "PBEsol": 0.92, "LAK": 1.1}, {"member": "Co in place of Sc at the Σ5 (310)[001] symmetric tilt boundary of Al3Sc (L12), 1.89 per nm²", "note": "The clean boundary has 1.79 fΩ m² in r²SCAN. In r²SCAN and PBEsol and LAK this cell or the clean one lacks the second, refined self-consistent run, so their difference is less sure.", "r²SCAN": 0.33, "PBEsol": 0.32, "LAK": 0.34}, {"member": "Co in place of Si at the (011) twin boundary of NiSi (MnP type), 3.01 per nm²", "r²SCAN": 0.97, "PBEsol": 0.85, "LDA": 0.78}, {"member": "Co in place of Si at the (011) twin boundary of TiSi2 (C54), 3.53 per nm²", "r²SCAN": 0.917, "PBEsol": 1.14, "LDA": 1.15}, {"member": "Co in place of Si at the (101) twin boundary of NiSi (MnP type), 1.98 per nm²", "r²SCAN": 1.19, "PBEsol": 1.26, "LDA": 1.14}, {"member": "Co in place of Si at the (101) twin boundary of TiSi2 (C54), 2.49 per nm²", "r²SCAN": 0.321, "PBEsol": 0.121, "LDA": 0.075}, {"member": "Co in place of Si at the (110) twin boundary of NiSi (MnP type), 2.94 per nm²", "r²SCAN": 0.46, "PBEsol": 0.45, "LDA": 0.44}, {"member": "Co in place of Si at the (112)[1-10] symmetric tilt boundary of MoSi2 (C11b), 1.22 per nm²", "r²SCAN": 17.4, "PBEsol": 21.3, "LDA": 22.0}, {"member": "Co in place of Si at the (113) twin boundary of TiSi2 (C54), 2.79 per nm²", "note": "The clean boundary has 1.67 fΩ m² in r²SCAN. From its start at the searched site the grains slid by 0.8 Å, and neighbours' distances changed by up to 0.8 Å. So the boundary has changed its form, and the added resistance includes that. In r²SCAN and PBEsol and LAK this cell or the clean one lacks the second, refined self-consistent run, so their difference is less sure.", "r²SCAN": -0.01, "PBEsol": -0.01, "LAK": 0.01}, {"member": "Co in place of Si at the (131) twin boundary of TiSi2 (C54), 2.74 per nm²", "note": "The clean boundary has 1.94 fΩ m² in r²SCAN. In r²SCAN and PBEsol and LAK this cell or the clean one lacks the second, refined self-consistent run, so their difference is less sure.", "r²SCAN": 0.1, "PBEsol": 0.09, "LAK": 0.1}, {"member": "Co in place of Si at the Σ11 (113)[1-10] symmetric tilt boundary of CoSi2 (fluorite), 2.13 per nm²", "r²SCAN": -0.45, "PBEsol": -0.37, "LDA": -0.37}, {"member": "Co in place of Si at the Σ3 (112)[1-10] symmetric tilt boundary of CoSi2 (fluorite), 2.89 per nm²", "r²SCAN": 0.29, "PBEsol": 0.46, "LDA": 0.45}, {"member": "Co in place of Si at the Σ5 (310)[001] symmetric tilt boundary of CoSi2 (fluorite), 1.12 per nm²", "note": "The clean boundary has 2.35 fΩ m² in r²SCAN. Few or none of the search's random starts led straight to this form, so a lower one may well exist. In r²SCAN and PBEsol and LAK this cell or the clean one lacks the second, refined self-consistent run, so their difference is less sure.", "r²SCAN": 0.02, "PBEsol": 0.03, "LAK": 0.0}, {"member": "Co in place of Si at the Σ9 (221)[1-10] symmetric tilt boundary of CoSi2 (fluorite), 2.36 per nm²", "r²SCAN": 1.12, "PBEsol": 0.81, "LDA": 0.78}, {"member": "Co in place of Ti at the (011) twin boundary of TiSi2 (C54), 3.53 per nm²", "note": "The clean boundary has 0.826 fΩ m² in r²SCAN. In r²SCAN the guest hardly binds to this boundary, if at all, so it wouldn't gather there. Its site lies 3.0 Å from the plane, inside a grain. In r²SCAN and PBEsol and LAK this cell or the clean one lacks the second, refined self-consistent run, so their difference is less sure.", "r²SCAN": 1.73, "PBEsol": 1.8, "LAK": 1.7}, {"member": "Co in place of Ti at the (101) twin boundary of TiSi2 (C54), 2.49 per nm²", "note": "The clean boundary has 0.982 fΩ m² in r²SCAN. In r²SCAN and PBEsol and LAK this cell or the clean one lacks the second, refined self-consistent run, so their difference is less sure.", "r²SCAN": 1.57, "PBEsol": 1.56, "LAK": 1.56}, {"member": "Co in place of Ti at the (113) twin boundary of TiSi2 (C54), 2.79 per nm²", "note": "The clean boundary has 1.67 fΩ m² in r²SCAN. From its start at the searched site the grains slid by 0.4 Å, and neighbours' distances changed by up to 0.3 Å. So the boundary has changed its form, and the added resistance includes that. In r²SCAN and PBEsol and LAK this cell or the clean one lacks the second, refined self-consistent run, so their difference is less sure.", "r²SCAN": 0.24, "PBEsol": 0.24, "LAK": 0.23}, {"member": "Co in place of Ti at the (131) twin boundary of TiSi2 (C54), 2.74 per nm²", "note": "The clean boundary has 1.94 fΩ m² in r²SCAN. In r²SCAN and PBEsol and LAK this cell or the clean one lacks the second, refined self-consistent run, so their difference is less sure.", "r²SCAN": 0.19, "PBEsol": 0.21, "LAK": 0.21}], "agreement": {"margin": 0.004, "r²SCAN against PBEsol": {"on_each_member's_sign": {"agree": 102, "disagree": 5, "too_close_to_tell": 3}, "on_each_pair's_order": {"agree": 4591, "disagree": 1193, "too_close_to_tell": 211}, "mean_difference": -0.0363, "mean_absolute_difference_as_percent_of_the_mean_size": 29.1, "mean_absolute_difference_in_changes_between_members_as_percent_of_their_mean_size": 30.5}, "LDA against PBEsol": {"on_each_member's_sign": {"agree": 84, "disagree": 0, "too_close_to_tell": 4}, "on_each_pair's_order": {"agree": 3652, "disagree": 60, "too_close_to_tell": 116}, "mean_difference": -0.00263, "mean_absolute_difference_as_percent_of_the_mean_size": 5.1, "mean_absolute_difference_in_changes_between_members_as_percent_of_their_mean_size": 5.0}, "LAK against PBEsol": {"on_each_member's_sign": {"agree": 21, "disagree": 1, "too_close_to_tell": 1}, "on_each_pair's_order": {"agree": 241, "disagree": 8, "too_close_to_tell": 4}, "mean_difference": 0.125, "mean_absolute_difference_as_percent_of_the_mean_size": 34.3, "mean_absolute_difference_in_changes_between_members_as_percent_of_their_mean_size": 47.9}}}, {"quantity": "the added resistance, in % of the clean boundary's", "methods_and_checks": [{"for": ["Co at the Σ11 (113)[1-10] symmetric tilt boundary of Cu (fcc), 3.14 per nm²", "Co at the Σ11 (332)[1-10] symmetric tilt boundary of Cu (fcc), 3.34 per nm²", "Co at the Σ13 (320)[001] symmetric tilt boundary of Cu (fcc), 4.34 per nm²", "Co at the Σ13 (431)[-111] symmetric tilt boundary of Cu (fcc), 3.07 per nm²", "Co at the Σ13 (510)[001] symmetric tilt boundary of Cu (fcc), 3.07 per nm²", "Co at the Σ17 (410)[001] symmetric tilt boundary of Cu (fcc), 3.79 per nm²", "Co at the Σ19 (331)[1-10] symmetric tilt boundary of Cu (fcc), 3.59 per nm²", "Co at the Σ27 (115)[1-10] symmetric tilt boundary of Cu (fcc), 3.01 per nm²", "Co at the Σ3 (111)[1-10] symmetric tilt boundary of Cu (fcc), 3.01 per nm²", "Co at the Σ3 (112)[1-10] symmetric tilt boundary of Cu (fcc), 3.19 per nm²", "Co at the Σ5 (001) twist boundary of Cu (fcc), 3.13 per nm²", "Co at the Σ5 (210)[001] symmetric tilt boundary of Cu (fcc), 3.5 per nm²", "Co at the Σ5 (310)[001] symmetric tilt boundary of Cu (fcc), 2.47 per nm²", "Co at the Σ7 (111) twist boundary of Cu (fcc), 2.58 per nm²", "Co at the Σ7 (321)[-111] symmetric tilt boundary of Cu (fcc), 4.18 per nm²", "Co at the Σ9 (114)[1-10] symmetric tilt boundary of Cu (fcc), 3.69 per nm²", "Co at the Σ9 (221)[1-10] symmetric tilt boundary of Cu (fcc), 2.61 per nm²", "Co at the (10-11)[1-210] symmetric tilt boundary of Ru (hcp), 2.53 per nm²", "Co at the (10-12)[1-210] symmetric tilt boundary of Ru (hcp), 2.92 per nm²", "Co at the (10-13)[1-210] symmetric tilt boundary of Ru (hcp), 2.25 per nm²", "Co at the (11-21)[1-100] symmetric tilt boundary of Ru (hcp), 2.39 per nm²", "Co at the (11-22)[1-100] symmetric tilt boundary of Ru (hcp), 4.23 per nm²", "Co at the (11-23)[1-100] symmetric tilt boundary of Ru (hcp), 3.63 per nm²", "Co at the (11-24)[1-100] symmetric tilt boundary of Ru (hcp), 3.1 per nm²", "Co at the (20-21)[1-210] symmetric tilt boundary of Ru (hcp), 4.18 per nm²", "Co at the (21-31) twin boundary of Ru (hcp), 3.21 per nm²", "Co at the Σ11 (113)[1-10] symmetric tilt boundary of Ir (fcc), 2.72 per nm²", "Co at the Σ11 (113)[1-10] symmetric tilt boundary of Rh (fcc), 2.78 per nm²", "Co at the Σ3 (111)[1-10] symmetric tilt boundary of Ir (fcc), 3.12 per nm²", "Co at the Σ3 (111)[1-10] symmetric tilt boundary of Rh (fcc), 3.2 per nm²", "Co at the Σ3 (112)[1-10] symmetric tilt boundary of Ir (fcc), 2.76 per nm²", "Co at the Σ3 (112)[1-10] symmetric tilt boundary of Rh (fcc), 2.83 per nm²", "Co at the Σ5 (001) twist boundary of Ir (fcc), 2.71 per nm²", "Co at the Σ5 (001) twist boundary of Rh (fcc), 2.77 per nm²", "Co at the Σ5 (210)[001] symmetric tilt boundary of Ir (fcc), 3.03 per nm²", "Co at the Σ5 (210)[001] symmetric tilt boundary of Rh (fcc), 3.1 per nm²", "Co at the Σ5 (310)[001] symmetric tilt boundary of Ir (fcc), 4.28 per nm²", "Co at the Σ5 (310)[001] symmetric tilt boundary of Rh (fcc), 4.38 per nm²", "Co at the Σ7 (0001) twist boundary of Ru (hcp), 2.26 per nm²", "Co at the Σ7 (21-30)[0001] symmetric tilt boundary of Ru (hcp), 3.28 per nm²", "Co at the Σ7 (321)[-111] symmetric tilt boundary of Ir (fcc), 3.62 per nm²", "Co at the Σ7 (321)[-111] symmetric tilt boundary of Rh (fcc), 3.7 per nm²", "Co at the Σ7 (321)[-111] symmetric tilt boundary of W (bcc), 2.66 per nm²", "Co at the Σ9 (114)[1-10] symmetric tilt boundary of Ir (fcc), 3.19 per nm²", "Co at the Σ9 (114)[1-10] symmetric tilt boundary of Rh (fcc), 3.26 per nm²", "Co at the Σ9 (114)[1-10] symmetric tilt boundary of W (bcc), 2.35 per nm²", "Co at the Σ9 (221)[1-10] symmetric tilt boundary of Ir (fcc), 2.25 per nm²", "Co at the Σ9 (221)[1-10] symmetric tilt boundary of Rh (fcc), 2.31 per nm²", "Co in place of Al at the (101)[010] symmetric tilt boundary of CuAl2 (θ phase), 4.34 per nm²", "Co in place of Al at the (211) twin boundary of CuAl2 (θ phase), 2.71 per nm²", "Co in place of Al at the Σ11 (113)[1-10] symmetric tilt boundary of Al3Sc (L12), 1.81 per nm²", "Co in place of Al at the Σ3 (111)[1-10] symmetric tilt boundary of NiAl (CsCl type), 3.52 per nm²", "Co in place of Al at the Σ3 (111)[1-10] symmetric tilt boundary of RuAl (CsCl type), 3.24 per nm²", "Co in place of Al at the Σ3 (112)[1-10] symmetric tilt boundary of Al3Sc (L12), 1.22 per nm²", "Co in place of Al at the Σ3 (112)[1-10] symmetric tilt boundary of NiAl (CsCl type), 2.49 per nm²", "Co in place of Al at the Σ3 (112)[1-10] symmetric tilt boundary of RuAl (CsCl type), 2.29 per nm²", "Co in place of Al at the Σ5 (210)[001] symmetric tilt boundary of NiAl (CsCl type), 2.73 per nm²", "Co in place of Al at the Σ5 (210)[001] symmetric tilt boundary of RuAl (CsCl type), 2.51 per nm²", "Co in place of Al at the Σ5 (310)[001] symmetric tilt boundary of NiAl (CsCl type), 3.86 per nm²", "Co in place of Al at the Σ5 (310)[001] symmetric tilt boundary of RuAl (CsCl type), 3.55 per nm²", "Co in place of Al at the Σ7 (321)[-111] symmetric tilt boundary of NiAl (CsCl type), 3.26 per nm²", "Co in place of Al at the Σ7 (321)[-111] symmetric tilt boundary of RuAl (CsCl type), 3.0 per nm²", "Co in place of Al at the Σ9 (221)[1-10] symmetric tilt boundary of NiAl (CsCl type), 4.06 per nm²", "Co in place of Al at the Σ9 (221)[1-10] symmetric tilt boundary of RuAl (CsCl type), 3.75 per nm²", "Co in place of Ni at the Σ3 (111)[1-10] symmetric tilt boundary of NiAl (CsCl type), 3.52 per nm²", "Co in place of Ni at the Σ3 (112)[1-10] symmetric tilt boundary of NiAl (CsCl type), 2.49 per nm²", "Co in place of Ni at the Σ5 (210)[001] symmetric tilt boundary of NiAl (CsCl type), 2.73 per nm²", "Co in place of Ni at the Σ5 (310)[001] symmetric tilt boundary of NiAl (CsCl type), 3.86 per nm²", "Co in place of Ni at the Σ7 (321)[-111] symmetric tilt boundary of NiAl (CsCl type), 3.26 per nm²", "Co in place of Ni at the Σ9 (221)[1-10] symmetric tilt boundary of NiAl (CsCl type), 4.06 per nm²", "Co in place of Ru at the Σ3 (111)[1-10] symmetric tilt boundary of RuAl (CsCl type), 3.24 per nm²", "Co in place of Ru at the Σ3 (112)[1-10] symmetric tilt boundary of RuAl (CsCl type), 2.29 per nm²", "Co in place of Ru at the Σ5 (210)[001] symmetric tilt boundary of RuAl (CsCl type), 2.51 per nm²", "Co in place of Ru at the Σ5 (310)[001] symmetric tilt boundary of RuAl (CsCl type), 3.55 per nm²", "Co in place of Ru at the Σ7 (321)[-111] symmetric tilt boundary of RuAl (CsCl type), 3.0 per nm²", "Co in place of Ru at the Σ9 (221)[1-10] symmetric tilt boundary of RuAl (CsCl type), 3.75 per nm²", "Co in place of Sc at the Σ11 (113)[1-10] symmetric tilt boundary of Al3Sc (L12), 1.81 per nm²", "Co in place of Sc at the Σ3 (112)[1-10] symmetric tilt boundary of Al3Sc (L12), 1.22 per nm²", "Co in place of Si at the (011) twin boundary of NiSi (MnP type), 3.01 per nm²", "Co in place of Si at the (011) twin boundary of TiSi2 (C54), 3.53 per nm²", "Co in place of Si at the (101) twin boundary of NiSi (MnP type), 1.98 per nm²", "Co in place of Si at the (101) twin boundary of TiSi2 (C54), 2.49 per nm²", "Co in place of Si at the (110) twin boundary of NiSi (MnP type), 2.94 per nm²", "Co in place of Si at the (112)[1-10] symmetric tilt boundary of MoSi2 (C11b), 1.22 per nm²", "Co in place of Si at the Σ11 (113)[1-10] symmetric tilt boundary of CoSi2 (fluorite), 2.13 per nm²", "Co in place of Si at the Σ3 (112)[1-10] symmetric tilt boundary of CoSi2 (fluorite), 2.89 per nm²", "Co in place of Si at the Σ9 (221)[1-10] symmetric tilt boundary of CoSi2 (fluorite), 2.36 per nm²"], "about": "The resistance leaves out the perfect crystals' ballistic one. We found no usable measurement of what a known amount of an impurity adds to a boundary's resistance. On elemental metals' clean boundaries this method missed its lab check, as in earlier studies, since real polycrystals resisted up to several times as much. The guests are an ordered array, relaxed from the lowest site that a dilute search found."}, {"for": ["Co at the Σ9 (111)/(-1-15)[1-10] asymmetric tilt boundary of Cu (fcc), 1.0 per nm²"], "about": "The resistance leaves out the perfect crystals' ballistic one. We found no usable measurement of what a known amount of an impurity adds to a boundary's resistance. On elemental metals' clean boundaries this method missed its lab check, as in earlier studies, since real polycrystals resisted up to several times as much. The guests are an ordered array, relaxed from the lowest site that a dilute search found."}, {"for": ["Co at the Σ3 (111)[1-10] symmetric tilt boundary of W (bcc), 2.87 per nm²"], "about": "Landauer transmission from plane-wave DFT, in r²SCAN, PBEsol, LAK (the meta-GGA of Lebeda, Aschebrock and Kümmel) and PBEsol+SOC (with spin–orbit coupling), across one flat, ordered boundary that r²SCAN relaxed from potentials' proposals. The resistance leaves out the perfect crystals' ballistic one. We found no usable measurement of what a known amount of an impurity adds to a boundary's resistance. On elemental metals' clean boundaries this method missed its lab check, as in earlier studies, since real polycrystals resisted up to several times as much. The guests are an ordered array, relaxed from the lowest site that a dilute search found."}, {"for": ["Co in place of Al at the (112)[1-10] symmetric tilt boundary of CuAl2 (θ phase), 1.21 per nm²", "Co in place of Al at the Σ5 (210)[001] symmetric tilt boundary of Al3Sc (L12), 2.68 per nm²", "Co in place of Al at the Σ5 (310)[001] symmetric tilt boundary of Al3Sc (L12), 1.89 per nm²", "Co in place of Al at the Σ5 (310)[001] symmetric tilt boundary of CuAl2 (θ phase), 2.2 per nm²", "Co in place of Cu at the (101)[010] symmetric tilt boundary of CuAl2 (θ phase), 4.34 per nm²", "Co in place of Cu at the (112)[1-10] symmetric tilt boundary of CuAl2 (θ phase), 1.21 per nm²", "Co in place of Cu at the (211) twin boundary of CuAl2 (θ phase), 2.71 per nm²", "Co in place of Cu at the Σ5 (310)[001] symmetric tilt boundary of CuAl2 (θ phase), 2.2 per nm²", "Co in place of Mo at the (112)[1-10] symmetric tilt boundary of MoSi2 (C11b), 2.44 per nm²", "Co in place of Ni at the (011) twin boundary of NiSi (MnP type), 3.01 per nm²", "Co in place of Ni at the (101) twin boundary of NiSi (MnP type), 1.98 per nm²", "Co in place of Ni at the (110) twin boundary of NiSi (MnP type), 2.94 per nm²", "Co in place of Ni at the (111) twin boundary of NiSi (MnP type), 2.63 per nm²", "Co in place of Sc at the Σ5 (210)[001] symmetric tilt boundary of Al3Sc (L12), 2.68 per nm²", "Co in place of Sc at the Σ5 (310)[001] symmetric tilt boundary of Al3Sc (L12), 1.89 per nm²", "Co in place of Si at the (113) twin boundary of TiSi2 (C54), 2.79 per nm²", "Co in place of Si at the (131) twin boundary of TiSi2 (C54), 2.74 per nm²", "Co in place of Si at the Σ5 (310)[001] symmetric tilt boundary of CoSi2 (fluorite), 1.12 per nm²", "Co in place of Ti at the (011) twin boundary of TiSi2 (C54), 3.53 per nm²", "Co in place of Ti at the (101) twin boundary of TiSi2 (C54), 2.49 per nm²", "Co in place of Ti at the (113) twin boundary of TiSi2 (C54), 2.79 per nm²", "Co in place of Ti at the (131) twin boundary of TiSi2 (C54), 2.74 per nm²"], "about": "Landauer transmission from plane-wave DFT, in r²SCAN, PBEsol and LAK (the meta-GGA of Lebeda, Aschebrock and Kümmel), across one flat, ordered boundary that r²SCAN relaxed from potentials' proposals. The resistance leaves out the perfect crystals' ballistic one. We found no usable measurement of what a known amount of an impurity adds to a boundary's resistance. On elemental metals' clean boundaries this method missed its lab check, as in earlier studies, since real polycrystals resisted up to several times as much. The guests are an ordered array, relaxed from the lowest site that a dilute search found."}], "members": [{"member": "Co at the Σ11 (113)[1-10] symmetric tilt boundary of Cu (fcc), 3.14 per nm²", "r²SCAN": 94.0, "PBEsol": 406.0, "LDA": 406.0}, {"member": "Co at the Σ11 (332)[1-10] symmetric tilt boundary of Cu (fcc), 3.34 per nm²", "r²SCAN": 54.0, "PBEsol": 82.0, "LDA": 79.0}, {"member": "Co at the Σ13 (320)[001] symmetric tilt boundary of Cu (fcc), 4.34 per nm²", "r²SCAN": 34.0, "PBEsol": 305.0, "LDA": 254.0}, {"member": "Co at the Σ13 (431)[-111] symmetric tilt boundary of Cu (fcc), 3.07 per nm²", "r²SCAN": 44.0, "PBEsol": 215.0, "LDA": 222.0}, {"member": "Co at the Σ13 (510)[001] symmetric tilt boundary of Cu (fcc), 3.07 per nm²", "r²SCAN": 20.0, "PBEsol": 173.0, "LDA": 176.0}, {"member": "Co at the Σ17 (410)[001] symmetric tilt boundary of Cu (fcc), 3.79 per nm²", "r²SCAN": 24.0, "PBEsol": 207.0, "LDA": 206.0}, {"member": "Co at the Σ19 (331)[1-10] symmetric tilt boundary of Cu (fcc), 3.59 per nm²", "r²SCAN": 42.0, "PBEsol": 64.0, "LDA": 63.0}, {"member": "Co at the Σ27 (115)[1-10] symmetric tilt boundary of Cu (fcc), 3.01 per nm²", "r²SCAN": 54.0, "PBEsol": 106.0, "LDA": 104.0}, {"member": "Co at the Σ3 (111)[1-10] symmetric tilt boundary of Cu (fcc), 3.01 per nm²", "r²SCAN": 244.0, "PBEsol": 926.0, "LDA": 935.0}, {"member": "Co at the Σ3 (112)[1-10] symmetric tilt boundary of Cu (fcc), 3.19 per nm²", "r²SCAN": 58.0, "PBEsol": 252.0, "LDA": 250.0}, {"member": "Co at the Σ5 (001) twist boundary of Cu (fcc), 3.13 per nm²", "r²SCAN": 14.0, "PBEsol": 131.0, "LDA": 147.0}, {"member": "Co at the Σ5 (210)[001] symmetric tilt boundary of Cu (fcc), 3.5 per nm²", "r²SCAN": 47.0, "PBEsol": 170.0, "LDA": 178.0}, {"member": "Co at the Σ5 (310)[001] symmetric tilt boundary of Cu (fcc), 2.47 per nm²", "r²SCAN": 4.0, "PBEsol": 116.0, "LDA": 126.0}, {"member": "Co at the Σ7 (111) twist boundary of Cu (fcc), 2.58 per nm²", "r²SCAN": 50.0, "PBEsol": 209.0, "LDA": 214.0}, {"member": "Co at the Σ7 (321)[-111] symmetric tilt boundary of Cu (fcc), 4.18 per nm²", "r²SCAN": 61.0, "PBEsol": 206.0, "LDA": 219.0}, {"member": "Co at the Σ9 (111)/(-1-15)[1-10] asymmetric tilt boundary of Cu (fcc), 1.0 per nm²", "PBEsol": 68.0, "LDA": 64.0}, {"member": "Co at the Σ9 (114)[1-10] symmetric tilt boundary of Cu (fcc), 3.69 per nm²", "r²SCAN": 60.0, "PBEsol": 159.0, "LDA": 156.0}, {"member": "Co at the Σ9 (221)[1-10] symmetric tilt boundary of Cu (fcc), 2.61 per nm²", "r²SCAN": 22.0, "PBEsol": 99.0, "LDA": 91.0}, {"member": "Co at the (10-11)[1-210] symmetric tilt boundary of Ru (hcp), 2.53 per nm²", "r²SCAN": 20.0, "PBEsol": 12.0, "LDA": 12.0}, {"member": "Co at the (10-12)[1-210] symmetric tilt boundary of Ru (hcp), 2.92 per nm²", "r²SCAN": -6.0, "PBEsol": -8.0, "LDA": -8.0}, {"member": "Co at the (10-13)[1-210] symmetric tilt boundary of Ru (hcp), 2.25 per nm²", "r²SCAN": 12.0, "PBEsol": 4.0, "LDA": 4.0}, {"member": "Co at the (11-21)[1-100] symmetric tilt boundary of Ru (hcp), 2.39 per nm²", "r²SCAN": 12.0, "PBEsol": 8.0, "LDA": 8.0}, {"member": "Co at the (11-22)[1-100] symmetric tilt boundary of Ru (hcp), 4.23 per nm²", "r²SCAN": 25.0, "PBEsol": 12.0, "LDA": 13.0}, {"member": "Co at the (11-23)[1-100] symmetric tilt boundary of Ru (hcp), 3.63 per nm²", "r²SCAN": -2.0, "PBEsol": -3.0, "LDA": -3.0}, {"member": "Co at the (11-24)[1-100] symmetric tilt boundary of Ru (hcp), 3.1 per nm²", "r²SCAN": 7.0, "PBEsol": -2.0, "LDA": -2.0}, {"member": "Co at the (20-21)[1-210] symmetric tilt boundary of Ru (hcp), 4.18 per nm²", "r²SCAN": 32.0, "PBEsol": 20.0, "LDA": 20.0}, {"member": "Co at the (21-31) twin boundary of Ru (hcp), 3.21 per nm²", "r²SCAN": 3.0, "PBEsol": 0.0, "LDA": 0.0}, {"member": "Co at the Σ11 (113)[1-10] symmetric tilt boundary of Ir (fcc), 2.72 per nm²", "r²SCAN": 35.0, "PBEsol": 18.0, "LDA": 14.0}, {"member": "Co at the Σ11 (113)[1-10] symmetric tilt boundary of Rh (fcc), 2.78 per nm²", "r²SCAN": 39.0, "PBEsol": 25.0, "LDA": 21.0}, {"member": "Co at the Σ3 (111)[1-10] symmetric tilt boundary of Ir (fcc), 3.12 per nm²", "r²SCAN": 151.0, "PBEsol": 102.0, "LDA": 90.0}, {"member": "Co at the Σ3 (111)[1-10] symmetric tilt boundary of Rh (fcc), 3.2 per nm²", "r²SCAN": 180.0, "PBEsol": 110.0, "LDA": 98.0}, {"member": "Co at the Σ3 (111)[1-10] symmetric tilt boundary of W (bcc), 2.87 per nm²", "note": "The clean boundary has 1.47 fΩ m² in r²SCAN. In r²SCAN and PBEsol and LAK and PBEsol+SOC this cell or the clean one lacks the second, refined self-consistent run, so their difference is less sure.", "r²SCAN": -25.0, "PBEsol": -27.0, "LAK": -23.0, "PBEsol+SOC": -19.0}, {"member": "Co at the Σ3 (112)[1-10] symmetric tilt boundary of Ir (fcc), 2.76 per nm²", "r²SCAN": 20.0, "PBEsol": 11.0, "LDA": 7.0}, {"member": "Co at the Σ3 (112)[1-10] symmetric tilt boundary of Rh (fcc), 2.83 per nm²", "r²SCAN": 17.0, "PBEsol": 10.0, "LDA": 8.0}, {"member": "Co at the Σ5 (001) twist boundary of Ir (fcc), 2.71 per nm²", "r²SCAN": 17.0, "PBEsol": 8.0, "LDA": 6.0}, {"member": "Co at the Σ5 (001) twist boundary of Rh (fcc), 2.77 per nm²", "r²SCAN": 20.0, "PBEsol": 12.0, "LDA": 10.0}, {"member": "Co at the Σ5 (210)[001] symmetric tilt boundary of Ir (fcc), 3.03 per nm²", "r²SCAN": 38.0, "PBEsol": 23.0, "LDA": 19.0}, {"member": "Co at the Σ5 (210)[001] symmetric tilt boundary of Rh (fcc), 3.1 per nm²", "r²SCAN": 41.0, "PBEsol": 26.0, "LDA": 22.0}, {"member": "Co at the Σ5 (310)[001] symmetric tilt boundary of Ir (fcc), 4.28 per nm²", "r²SCAN": 23.0, "PBEsol": 14.0, "LDA": 12.0}, {"member": "Co at the Σ5 (310)[001] symmetric tilt boundary of Rh (fcc), 4.38 per nm²", "r²SCAN": 5.0, "PBEsol": -6.0, "LDA": -9.0}, {"member": "Co at the Σ7 (0001) twist boundary of Ru (hcp), 2.26 per nm²", "r²SCAN": 3.0, "PBEsol": -2.0, "LDA": -2.0}, {"member": "Co at the Σ7 (21-30)[0001] symmetric tilt boundary of Ru (hcp), 3.28 per nm²", "r²SCAN": 7.0, "PBEsol": 3.0, "LDA": 3.0}, {"member": "Co at the Σ7 (321)[-111] symmetric tilt boundary of Ir (fcc), 3.62 per nm²", "r²SCAN": 16.0, "PBEsol": 10.0, "LDA": 8.0}, {"member": "Co at the Σ7 (321)[-111] symmetric tilt boundary of Rh (fcc), 3.7 per nm²", "r²SCAN": -4.0, "PBEsol": -6.0, "LDA": -6.0}, {"member": "Co at the Σ7 (321)[-111] symmetric tilt boundary of W (bcc), 2.66 per nm²", "r²SCAN": 5.0, "PBEsol": 22.0, "LDA": 21.0}, {"member": "Co at the Σ9 (114)[1-10] symmetric tilt boundary of Ir (fcc), 3.19 per nm²", "r²SCAN": 9.0, "PBEsol": 4.0, "LDA": 2.0}, {"member": "Co at the Σ9 (114)[1-10] symmetric tilt boundary of Rh (fcc), 3.26 per nm²", "r²SCAN": 16.0, "PBEsol": 9.0, "LDA": 7.0}, {"member": "Co at the Σ9 (114)[1-10] symmetric tilt boundary of W (bcc), 2.35 per nm²", "r²SCAN": 1.0, "PBEsol": 8.0, "LDA": 7.0}, {"member": "Co at the Σ9 (221)[1-10] symmetric tilt boundary of Ir (fcc), 2.25 per nm²", "r²SCAN": 19.0, "PBEsol": 12.0, "LDA": 9.0}, {"member": "Co at the Σ9 (221)[1-10] symmetric tilt boundary of Rh (fcc), 2.31 per nm²", "r²SCAN": 10.0, "PBEsol": 3.0, "LDA": 0.0}, {"member": "Co in place of Al at the (101)[010] symmetric tilt boundary of CuAl2 (θ phase), 4.34 per nm²", "r²SCAN": 42.0, "PBEsol": 42.0, "LDA": 40.0}, {"member": "Co in place of Al at the (112)[1-10] symmetric tilt boundary of CuAl2 (θ phase), 1.21 per nm²", "note": "The clean boundary has 0.588 fΩ m² in r²SCAN. Its disturbed atoms lie in separate layers, or spread over more than 9 Å, so it may include a fault beside the named boundary, and its values are those of the whole. Few or none of the search's random starts led straight to this form, so a lower one may well exist. The dilute search set a lower form aside, since the host changed in it or the guest left. In r²SCAN and PBEsol and LAK this cell or the clean one lacks the second, refined self-consistent run, so their difference is less sure. In the transmission's longer slab r²SCAN leaves a force of 0.11 eV/Å on a relaxed atom.", "r²SCAN": 19.0, "PBEsol": 19.0, "LAK": 20.0}, {"member": "Co in place of Al at the (211) twin boundary of CuAl2 (θ phase), 2.71 per nm²", "r²SCAN": 45.0, "PBEsol": 51.0, "LDA": 52.0}, {"member": "Co in place of Al at the Σ11 (113)[1-10] symmetric tilt boundary of Al3Sc (L12), 1.81 per nm²", "r²SCAN": 6.0, "PBEsol": 9.0, "LDA": 9.0}, {"member": "Co in place of Al at the Σ3 (111)[1-10] symmetric tilt boundary of NiAl (CsCl type), 3.52 per nm²", "r²SCAN": 47.0, "PBEsol": 79.0, "LDA": 75.0}, {"member": "Co in place of Al at the Σ3 (111)[1-10] symmetric tilt boundary of RuAl (CsCl type), 3.24 per nm²", "r²SCAN": 38.0, "PBEsol": 30.0, "LDA": 27.0}, {"member": "Co in place of Al at the Σ3 (112)[1-10] symmetric tilt boundary of Al3Sc (L12), 1.22 per nm²", "r²SCAN": 15.0, "PBEsol": 24.0, "LDA": 24.0}, {"member": "Co in place of Al at the Σ3 (112)[1-10] symmetric tilt boundary of NiAl (CsCl type), 2.49 per nm²", "r²SCAN": 33.0, "PBEsol": 70.0, "LDA": 66.0}, {"member": "Co in place of Al at the Σ3 (112)[1-10] symmetric tilt boundary of RuAl (CsCl type), 2.29 per nm²", "r²SCAN": 42.0, "PBEsol": 70.0, "LDA": 77.0}, {"member": "Co in place of Al at the Σ5 (210)[001] symmetric tilt boundary of Al3Sc (L12), 2.68 per nm²", "note": "The clean boundary has 1.54 fΩ m² in r²SCAN. In r²SCAN and PBEsol and LAK this cell or the clean one lacks the second, refined self-consistent run, so their difference is less sure.", "r²SCAN": 68.0, "PBEsol": 67.0, "LAK": 72.0}, {"member": "Co in place of Al at the Σ5 (210)[001] symmetric tilt boundary of NiAl (CsCl type), 2.73 per nm²", "r²SCAN": 27.0, "PBEsol": 33.0, "LDA": 28.0}, {"member": "Co in place of Al at the Σ5 (210)[001] symmetric tilt boundary of RuAl (CsCl type), 2.51 per nm²", "r²SCAN": 13.0, "PBEsol": 4.0, "LDA": 2.0}, {"member": "Co in place of Al at the Σ5 (310)[001] symmetric tilt boundary of Al3Sc (L12), 1.89 per nm²", "note": "The clean boundary has 1.79 fΩ m² in r²SCAN. In r²SCAN and PBEsol and LAK this cell or the clean one lacks the second, refined self-consistent run, so their difference is less sure.", "r²SCAN": 5.0, "PBEsol": 5.0, "LAK": 5.0}, {"member": "Co in place of Al at the Σ5 (310)[001] symmetric tilt boundary of CuAl2 (θ phase), 2.2 per nm²", "note": "The clean boundary has 0.502 fΩ m² in r²SCAN. Its disturbed atoms lie in separate layers, or spread over more than 9 Å, so it may include a fault beside the named boundary, and its values are those of the whole. In r²SCAN and PBEsol and LAK this cell or the clean one lacks the second, refined self-consistent run, so their difference is less sure.", "r²SCAN": 44.0, "PBEsol": 51.0, "LAK": 44.0}, {"member": "Co in place of Al at the Σ5 (310)[001] symmetric tilt boundary of NiAl (CsCl type), 3.86 per nm²", "r²SCAN": 1.0, "PBEsol": 22.0, "LDA": 23.0}, {"member": "Co in place of Al at the Σ5 (310)[001] symmetric tilt boundary of RuAl (CsCl type), 3.55 per nm²", "r²SCAN": 9.0, "PBEsol": 5.0, "LDA": 3.0}, {"member": "Co in place of Al at the Σ7 (321)[-111] symmetric tilt boundary of NiAl (CsCl type), 3.26 per nm²", "r²SCAN": 8.0, "PBEsol": 15.0, "LDA": 15.0}, {"member": "Co in place of Al at the Σ7 (321)[-111] symmetric tilt boundary of RuAl (CsCl type), 3.0 per nm²", "r²SCAN": 0.0, "PBEsol": 0.0, "LDA": 0.0}, {"member": "Co in place of Al at the Σ9 (221)[1-10] symmetric tilt boundary of NiAl (CsCl type), 4.06 per nm²", "r²SCAN": 16.0, "PBEsol": 7.0, "LDA": 5.0}, {"member": "Co in place of Al at the Σ9 (221)[1-10] symmetric tilt boundary of RuAl (CsCl type), 3.75 per nm²", "r²SCAN": 43.0, "PBEsol": 43.0, "LDA": 44.0}, {"member": "Co in place of Cu at the (101)[010] symmetric tilt boundary of CuAl2 (θ phase), 4.34 per nm²", "note": "The clean boundary has 0.669 fΩ m² in r²SCAN. In r²SCAN and PBEsol and LAK this cell or the clean one lacks the second, refined self-consistent run, so their difference is less sure.", "r²SCAN": 46.0, "PBEsol": 43.0, "LAK": 49.0}, {"member": "Co in place of Cu at the (112)[1-10] symmetric tilt boundary of CuAl2 (θ phase), 1.21 per nm²", "note": "The clean boundary has 0.588 fΩ m² in r²SCAN. Its disturbed atoms lie in separate layers, or spread over more than 9 Å, so it may include a fault beside the named boundary, and its values are those of the whole. Few or none of the search's random starts led straight to this form, so a lower one may well exist. In r²SCAN and PBEsol and LAK this cell or the clean one lacks the second, refined self-consistent run, so their difference is less sure.", "r²SCAN": 11.0, "PBEsol": 12.0, "LAK": 12.0}, {"member": "Co in place of Cu at the (211) twin boundary of CuAl2 (θ phase), 2.71 per nm²", "note": "The clean boundary has 0.914 fΩ m² in r²SCAN. Its disturbed atoms lie in separate layers, or spread over more than 9 Å, so it may include a fault beside the named boundary, and its values are those of the whole. In r²SCAN and PBEsol and LAK this cell or the clean one lacks the second, refined self-consistent run, so their difference is less sure.", "r²SCAN": 12.0, "PBEsol": 12.0, "LAK": 12.0}, {"member": "Co in place of Cu at the Σ5 (310)[001] symmetric tilt boundary of CuAl2 (θ phase), 2.2 per nm²", "note": "The clean boundary has 0.502 fΩ m² in r²SCAN. Its disturbed atoms lie in separate layers, or spread over more than 9 Å, so it may include a fault beside the named boundary, and its values are those of the whole. In r²SCAN and PBEsol and LAK this cell or the clean one lacks the second, refined self-consistent run, so their difference is less sure.", "r²SCAN": 24.0, "PBEsol": 27.0, "LAK": 24.0}, {"member": "Co in place of Mo at the (112)[1-10] symmetric tilt boundary of MoSi2 (C11b), 2.44 per nm²", "note": "The clean boundary has 14.8 fΩ m² in r²SCAN. The methods differ by more than twofold on what the guest adds, so its size is unsettled. In r²SCAN and PBEsol and LAK this cell or the clean one lacks the second, refined self-consistent run, so their difference is less sure. That matters more in this crystal. In the transmission's longer slab r²SCAN leaves a force of 0.11 eV/Å on a relaxed atom. In r²SCAN, PBEsol and LAK: a crystal has few channels. ", "r²SCAN": 8.0, "PBEsol": 3.0, "LAK": 16.0}, {"member": "Co in place of Ni at the (011) twin boundary of NiSi (MnP type), 3.01 per nm²", "note": "The clean boundary has 1.84 fΩ m² in r²SCAN. In r²SCAN the guest hardly binds to this boundary, if at all, so it wouldn't gather there. Its site lies 0.0 Å from the plane. In r²SCAN and PBEsol and LAK this cell or the clean one lacks the second, refined self-consistent run, so their difference is less sure.", "r²SCAN": 63.0, "PBEsol": 56.0, "LAK": 67.0}, {"member": "Co in place of Ni at the (101) twin boundary of NiSi (MnP type), 1.98 per nm²", "note": "The clean boundary has 1.68 fΩ m² in r²SCAN. Few or none of the search's random starts led straight to this form, so a lower one may well exist. In r²SCAN the guest hardly binds to this boundary, if at all, so it wouldn't gather there. Its site lies 1.7 Å from the plane. In r²SCAN and PBEsol and LAK this cell or the clean one lacks the second, refined self-consistent run, so their difference is less sure.", "r²SCAN": 20.0, "PBEsol": 18.0, "LAK": 23.0}, {"member": "Co in place of Ni at the (110) twin boundary of NiSi (MnP type), 2.94 per nm²", "note": "The clean boundary has 1.17 fΩ m² in r²SCAN. In r²SCAN the guest hardly binds to this boundary, if at all, so it wouldn't gather there. Its site lies 0.0 Å from the plane. In r²SCAN and PBEsol and LAK this cell or the clean one lacks the second, refined self-consistent run, so their difference is less sure.", "r²SCAN": -1.0, "PBEsol": -1.0, "LAK": -1.0}, {"member": "Co in place of Ni at the (111) twin boundary of NiSi (MnP type), 2.63 per nm²", "note": "The clean boundary has 1.55 fΩ m² in r²SCAN. In r²SCAN the guest hardly binds to this boundary, if at all, so it wouldn't gather there. Its site lies 2.8 Å from the plane, inside a grain. In r²SCAN and PBEsol and LAK this cell or the clean one lacks the second, refined self-consistent run, so their difference is less sure.", "r²SCAN": 7.0, "PBEsol": 7.0, "LAK": 7.0}, {"member": "Co in place of Ni at the Σ3 (111)[1-10] symmetric tilt boundary of NiAl (CsCl type), 3.52 per nm²", "r²SCAN": 26.0, "PBEsol": 16.0, "LDA": 15.0}, {"member": "Co in place of Ni at the Σ3 (112)[1-10] symmetric tilt boundary of NiAl (CsCl type), 2.49 per nm²", "r²SCAN": 44.0, "PBEsol": 26.0, "LDA": 26.0}, {"member": "Co in place of Ni at the Σ5 (210)[001] symmetric tilt boundary of NiAl (CsCl type), 2.73 per nm²", "r²SCAN": 24.0, "PBEsol": 17.0, "LDA": 16.0}, {"member": "Co in place of Ni at the Σ5 (310)[001] symmetric tilt boundary of NiAl (CsCl type), 3.86 per nm²", "r²SCAN": 40.0, "PBEsol": 23.0, "LDA": 23.0}, {"member": "Co in place of Ni at the Σ7 (321)[-111] symmetric tilt boundary of NiAl (CsCl type), 3.26 per nm²", "r²SCAN": 36.0, "PBEsol": 29.0, "LDA": 28.0}, {"member": "Co in place of Ni at the Σ9 (221)[1-10] symmetric tilt boundary of NiAl (CsCl type), 4.06 per nm²", "r²SCAN": 4.0, "PBEsol": 0.0, "LDA": 1.0}, {"member": "Co in place of Ru at the Σ3 (111)[1-10] symmetric tilt boundary of RuAl (CsCl type), 3.24 per nm²", "r²SCAN": 5.0, "PBEsol": -20.0, "LDA": -20.0}, {"member": "Co in place of Ru at the Σ3 (112)[1-10] symmetric tilt boundary of RuAl (CsCl type), 2.29 per nm²", "r²SCAN": 40.0, "PBEsol": 25.0, "LDA": 23.0}, {"member": "Co in place of Ru at the Σ5 (210)[001] symmetric tilt boundary of RuAl (CsCl type), 2.51 per nm²", "r²SCAN": 19.0, "PBEsol": 12.0, "LDA": 9.0}, {"member": "Co in place of Ru at the Σ5 (310)[001] symmetric tilt boundary of RuAl (CsCl type), 3.55 per nm²", "r²SCAN": -12.0, "PBEsol": -7.0, "LDA": -8.0}, {"member": "Co in place of Ru at the Σ7 (321)[-111] symmetric tilt boundary of RuAl (CsCl type), 3.0 per nm²", "r²SCAN": -8.0, "PBEsol": -20.0, "LDA": -19.0}, {"member": "Co in place of Ru at the Σ9 (221)[1-10] symmetric tilt boundary of RuAl (CsCl type), 3.75 per nm²", "r²SCAN": 52.0, "PBEsol": 18.0, "LDA": 16.0}, {"member": "Co in place of Sc at the Σ11 (113)[1-10] symmetric tilt boundary of Al3Sc (L12), 1.81 per nm²", "r²SCAN": -4.0, "PBEsol": 6.0, "LDA": 7.0}, {"member": "Co in place of Sc at the Σ3 (112)[1-10] symmetric tilt boundary of Al3Sc (L12), 1.22 per nm²", "r²SCAN": 11.0, "PBEsol": 12.0, "LDA": 13.0}, {"member": "Co in place of Sc at the Σ5 (210)[001] symmetric tilt boundary of Al3Sc (L12), 2.68 per nm²", "note": "The clean boundary has 1.54 fΩ m² in r²SCAN. In r²SCAN and PBEsol and LAK this cell or the clean one lacks the second, refined self-consistent run, so their difference is less sure.", "r²SCAN": 66.0, "PBEsol": 62.0, "LAK": 70.0}, {"member": "Co in place of Sc at the Σ5 (310)[001] symmetric tilt boundary of Al3Sc (L12), 1.89 per nm²", "note": "The clean boundary has 1.79 fΩ m² in r²SCAN. In r²SCAN and PBEsol and LAK this cell or the clean one lacks the second, refined self-consistent run, so their difference is less sure.", "r²SCAN": 19.0, "PBEsol": 18.0, "LAK": 19.0}, {"member": "Co in place of Si at the (011) twin boundary of NiSi (MnP type), 3.01 per nm²", "r²SCAN": 53.0, "PBEsol": 48.0, "LDA": 44.0}, {"member": "Co in place of Si at the (011) twin boundary of TiSi2 (C54), 3.53 per nm²", "r²SCAN": 111.0, "PBEsol": 146.0, "LDA": 144.0}, {"member": "Co in place of Si at the (101) twin boundary of NiSi (MnP type), 1.98 per nm²", "r²SCAN": 71.0, "PBEsol": 79.0, "LDA": 73.0}, {"member": "Co in place of Si at the (101) twin boundary of TiSi2 (C54), 2.49 per nm²", "r²SCAN": 33.0, "PBEsol": 12.0, "LDA": 8.0}, {"member": "Co in place of Si at the (110) twin boundary of NiSi (MnP type), 2.94 per nm²", "r²SCAN": 40.0, "PBEsol": 39.0, "LDA": 39.0}, {"member": "Co in place of Si at the (112)[1-10] symmetric tilt boundary of MoSi2 (C11b), 1.22 per nm²", "r²SCAN": 117.0, "PBEsol": 156.0, "LDA": 160.0}, {"member": "Co in place of Si at the (113) twin boundary of TiSi2 (C54), 2.79 per nm²", "note": "The clean boundary has 1.67 fΩ m² in r²SCAN. From its start at the searched site the grains slid by 0.8 Å, and neighbours' distances changed by up to 0.8 Å. So the boundary has changed its form, and the added resistance includes that. In r²SCAN and PBEsol and LAK this cell or the clean one lacks the second, refined self-consistent run, so their difference is less sure.", "r²SCAN": 0.0, "PBEsol": -1.0, "LAK": 0.0}, {"member": "Co in place of Si at the (131) twin boundary of TiSi2 (C54), 2.74 per nm²", "note": "The clean boundary has 1.94 fΩ m² in r²SCAN. In r²SCAN and PBEsol and LAK this cell or the clean one lacks the second, refined self-consistent run, so their difference is less sure.", "r²SCAN": 5.0, "PBEsol": 5.0, "LAK": 5.0}, {"member": "Co in place of Si at the Σ11 (113)[1-10] symmetric tilt boundary of CoSi2 (fluorite), 2.13 per nm²", "r²SCAN": -23.0, "PBEsol": -20.0, "LDA": -20.0}, {"member": "Co in place of Si at the Σ3 (112)[1-10] symmetric tilt boundary of CoSi2 (fluorite), 2.89 per nm²", "r²SCAN": 17.0, "PBEsol": 29.0, "LDA": 29.0}, {"member": "Co in place of Si at the Σ5 (310)[001] symmetric tilt boundary of CoSi2 (fluorite), 1.12 per nm²", "note": "The clean boundary has 2.35 fΩ m² in r²SCAN. Few or none of the search's random starts led straight to this form, so a lower one may well exist. In r²SCAN and PBEsol and LAK this cell or the clean one lacks the second, refined self-consistent run, so their difference is less sure.", "r²SCAN": 1.0, "PBEsol": 1.0, "LAK": 0.0}, {"member": "Co in place of Si at the Σ9 (221)[1-10] symmetric tilt boundary of CoSi2 (fluorite), 2.36 per nm²", "r²SCAN": 56.0, "PBEsol": 43.0, "LDA": 41.0}, {"member": "Co in place of Ti at the (011) twin boundary of TiSi2 (C54), 3.53 per nm²", "note": "The clean boundary has 0.826 fΩ m² in r²SCAN. In r²SCAN the guest hardly binds to this boundary, if at all, so it wouldn't gather there. Its site lies 3.0 Å from the plane, inside a grain. In r²SCAN and PBEsol and LAK this cell or the clean one lacks the second, refined self-consistent run, so their difference is less sure.", "r²SCAN": 210.0, "PBEsol": 230.0, "LAK": 208.0}, {"member": "Co in place of Ti at the (101) twin boundary of TiSi2 (C54), 2.49 per nm²", "note": "The clean boundary has 0.982 fΩ m² in r²SCAN. In r²SCAN and PBEsol and LAK this cell or the clean one lacks the second, refined self-consistent run, so their difference is less sure.", "r²SCAN": 160.0, "PBEsol": 161.0, "LAK": 162.0}, {"member": "Co in place of Ti at the (113) twin boundary of TiSi2 (C54), 2.79 per nm²", "note": "The clean boundary has 1.67 fΩ m² in r²SCAN. From its start at the searched site the grains slid by 0.4 Å, and neighbours' distances changed by up to 0.3 Å. So the boundary has changed its form, and the added resistance includes that. In r²SCAN and PBEsol and LAK this cell or the clean one lacks the second, refined self-consistent run, so their difference is less sure.", "r²SCAN": 14.0, "PBEsol": 15.0, "LAK": 14.0}, {"member": "Co in place of Ti at the (131) twin boundary of TiSi2 (C54), 2.74 per nm²", "note": "The clean boundary has 1.94 fΩ m² in r²SCAN. In r²SCAN and PBEsol and LAK this cell or the clean one lacks the second, refined self-consistent run, so their difference is less sure.", "r²SCAN": 10.0, "PBEsol": 11.0, "LAK": 11.0}], "agreement": {"margin": 3.0, "r²SCAN against PBEsol": {"on_each_member's_sign": {"agree": 93, "disagree": 3, "too_close_to_tell": 14}, "on_each_pair's_order": {"agree": 4604, "disagree": 580, "too_close_to_tell": 811}, "mean_difference": -23.9, "mean_absolute_difference_as_percent_of_the_mean_size": 58.6, "mean_absolute_difference_in_changes_between_members_as_percent_of_their_mean_size": 71.2}, "LDA against PBEsol": {"on_each_member's_sign": {"agree": 77, "disagree": 0, "too_close_to_tell": 11}, "on_each_pair's_order": {"agree": 3504, "disagree": 2, "too_close_to_tell": 322}, "mean_difference": -1.22, "mean_absolute_difference_as_percent_of_the_mean_size": 5.0, "mean_absolute_difference_in_changes_between_members_as_percent_of_their_mean_size": 5.6}, "LAK against PBEsol": {"on_each_member's_sign": {"agree": 19, "disagree": 0, "too_close_to_tell": 4}, "on_each_pair's_order": {"agree": 223, "disagree": 5, "too_close_to_tell": 25}, "mean_difference": 0.957, "mean_absolute_difference_as_percent_of_the_mean_size": 10.6, "mean_absolute_difference_in_changes_between_members_as_percent_of_their_mean_size": 12.6}}}]}